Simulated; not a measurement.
{"series": "The resistivity of foreign atoms between the sites of Hf2Si", "what_changes": "the foreign element", "about": "These values are gathered from the members' own records, and the series may have further members that aren't given here. A pair of members is compared in the methods that have both. The methods disagree on it if two put it in opposite orders, each by more than any stated margin, and it's otherwise too close to tell if one is within that margin. Signs are counted likewise. A percentage is null where the mean size is within the margin. Agreement between methods doesn't show that they're right.", "quantities": [{"quantity": "the added resistivity in the dilute limit, in µΩ·cm per at.%, as a mean over directions", "methods_and_checks": ["The cold residual resistivity of a lone relaxed defect, by plane-wave PAW DFT, with no spin–orbit coupling. This method passed its lab check on elemental metals. The main method differed from the measured residual resistivities of 67 solutes and vacancies, in 12 elemental metals, by 30% on average, where our limit for passing is 35%. The 6 vacancies were off by a factor of 1.6 on average (5 too high), and the 12 solutes in cobalt by a factor of 1.6 on average (11 too low). The worst was a magnetic solute, too low by a factor of 4.9 in r²SCAN, but within a quarter in three other functionals. The main method differed from 6 less certain values, among them Ru's only two, by a factor of 2.3 on average. We found no measurement for Rh, Ir or a compound."], "members": [{"member": "C", "r²SCAN": 55.6, "PBEsol": 43.5, "RPBE": 50.6, "LAK": 60.6}, {"member": "N", "r²SCAN": 64.2, "PBEsol": 55.0, "RPBE": 61.7, "LAK": 63.8}, {"member": "O", "r²SCAN": 37.0, "PBEsol": 34.8, "RPBE": 37.6, "LAK": 38.0}, {"member": "Cl", "r²SCAN": 46.2, "PBEsol": 45.4, "RPBE": 43.9, "LAK": 40.2}], "agreement": {"margin": 0.1, "all methods": {"on_each_member's_sign": {"agree": 4, "disagree": 0}, "on_each_pair's_order": {"agree": 5, "disagree": 1}}, "PBEsol against r²SCAN": {"on_each_member's_sign": {"agree": 4, "disagree": 0}, "on_each_pair's_order": {"agree": 5, "disagree": 1}, "mean_difference": -6.08, "mean_absolute_difference_as_percent_of_the_mean_size": 12.0, "mean_absolute_difference_in_changes_between_members_as_percent_of_their_mean_size": 44.9}, "RPBE against r²SCAN": {"on_each_member's_sign": {"agree": 4, "disagree": 0}, "on_each_pair's_order": {"agree": 6, "disagree": 0}, "mean_difference": -2.3, "mean_absolute_difference_as_percent_of_the_mean_size": 5.1, "mean_absolute_difference_in_changes_between_members_as_percent_of_their_mean_size": 18.7}, "LAK against r²SCAN": {"on_each_member's_sign": {"agree": 4, "disagree": 0}, "on_each_pair's_order": {"agree": 6, "disagree": 0}, "mean_difference": -0.1, "mean_absolute_difference_as_percent_of_the_mean_size": 6.1, "mean_absolute_difference_in_changes_between_members_as_percent_of_their_mean_size": 37.8}}}]}